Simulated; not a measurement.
{"formula": "CeTe2S", "space_group": "Cmcm", "property": "relaxed structure and formation energy", "method": {"name": "r²SCAN+rVV10", "program": "dft", "known_error": "On layered crystals in our tests, it missed measured formation enthalpies by 0.08 eV per atom and volumes by 1.9% on average."}, "notes": ["A learned potential took the relaxation's first steps, and DFT finished it. No distortion of lower symmetry was looked for, except any that an order of spins or orbitals brings, so the crystal may be unstable against one.", "The values with spin–orbit coupling rest on a further run, with no atom moved and the spins started along c. All the others leave it out.", "The hull is built from a list of measured and predicted phases of these elements, in the same method. Most of those were relaxed by a learned potential and then loosely by DFT, which in a few left the potential's cell as it was.", "The states at the Fermi level are averaged over about 0.1 eV.", "A label such as Te1 counts that element's sites, in the structure's order.", "The formation energy is relative to fcc Ce, trigonal Te and orthorhombic S₈.", "Our list of phases has no other structure of this formula, so none was compared.", "r²SCAN leaves the 4f electron of trivalent Ce at the Fermi level, which can make an insulator a metal. A partly filled 4f shell has several states in r²SCAN, and a calculation can end in one that is up to 0.1 eV per atom above the lowest.", "r²SCAN+rVV10 can give a metal moments that are too large, or that the real one lacks, and can choose the wrong order.", "The moment on Ce is the spin alone, without the orbital moment, which opposes the spin and is usually larger."], "caution": "Some of these results are doubtful; see the notes after them.", "structure": {"cell": {"a": 4.247, "b": 24.972, "c": 4.245}, "sites": [["Ce", "4c", 0, 0.1823, 0.25], ["Te", "4c", 0, 0.5754, 0.25], ["Te", "4c", 0, 0.9246, 0.25], ["S", "4c", 0, 0.2953, 0.25]], "relaxed_in": "r²SCAN+rVV10", "before_relaxation": {"source": "a calculated one from the Alexandria database", "space_group": "Cmcm", "cell": {"a": 4.278, "b": 25.348, "c": 4.266}, "sites": [["Ce", "4c", 0, 0.1838, 0.25], ["Te", "4c", 0, 0.5821, 0.25], ["Te", "4c", 0, 0.9179, 0.25], ["S", "4c", 0, 0.2939, 0.25]]}}, "values": {"formation_energy_eV_per_atom": -1.401, "energy_above_hull_meV_per_atom": 0, "cohesive_energy_eV_per_atom": 4.51, "band_gap_eV": 0.0, "states_at_fermi_level_per_eV_per_atom": 0.24, "unenhanced_sommerfeld_coefficient_mJ_per_K2_per_mol_of_atoms": 0.57, "density_g_per_cm3": 6.31, "volume_Å3_per_atom": 28.13, "magnetic_order": "antiferromagnetic", "kind_of_order_is_decided_in_this_method": false, "net_moment_μB_per_formula_unit": 0.0, "formation_energy_with_spin_orbit_eV_per_atom": -1.395, "band_gap_with_spin_orbit_eV": 0.0, "states_at_fermi_level_with_spin_orbit_per_eV_per_atom": 0.24, "dimensions_of_bonding": 2, "is_polar": false, "nearest_neighbours_Å": {"Ce–S": 2.82, "Te–Te": 3.0}, "neighbours": {"Ce": "5 S (1 at 2.82 and 4 at 3.05 Å) and 4 Te at 3.41 Å", "Te1": "4 Te at 3.00 Å and 2 Ce at 3.41 Å", "Te2": "4 Te at 3.00 Å and 2 Ce at 3.41 Å", "S": "5 Ce (1 at 2.82 and 4 at 3.05 Å)"}, "lowest_mixture_of_other_formulas": [{"formula": "Ce2S3", "space_group": "Pnma", "share_of_atoms": 0.417, "formation_energy_eV_per_atom": -2.417, "structure_is_from": "the Materials Project"}, {"formula": "CeTe3", "space_group": "Cmcm", "share_of_atoms": 0.333, "formation_energy_eV_per_atom": -1.173, "structure_is_from": "the Materials Project"}, {"formula": "Te", "share_of_atoms": 0.25}], "energy_above_that_mixture_meV_per_atom": -3}, "notes_on_the_results": {"notes": ["Through its 4 Te and 5 S, Ce shares faces with 4 Ce, edges with 4 Ce, and corners with 4 Ce.", "The strongest bonds, judged by their lengths, form layers, and the shortest contact between those is Te–Te at 4.32 Å.", "The relaxed crystal is itself among the listed phases, one from Alexandria.", "The magnetic order is undecided, since the states that were compared may fill their orbitals differently.", "Its electrons could fill whole bands, but these overlap the next by at least 1.79 eV."]}, "run_times": {"relaxation_and_ground_state": ["The learned potential PET-MAD, first guess at the structure, which DFT may not use (8 atoms): 11 s on 4 vCPUs (Intel Xeon).", "r²SCAN+rVV10 single point, 11 runs: from 31 s (8 atoms, 160 k-points, light settings) to 5.7 min (16 atoms, 144 k-points, spin-polarised, light settings) on 4 vCPUs, summing to 22 min.", "r²SCAN+rVV10 relaxation (8 atoms, 243 k-points, spin-polarised, 10 steps): 38 s on one H100 GPU.", "r²SCAN+rVV10 relaxation (8 atoms, 480 k-points, spin-polarised, 6 steps): 11 min on 4 vCPUs (Intel Xeon Platinum 8488C).", "r²SCAN+rVV10 relaxation (16 atoms, 96 k-points, spin-polarised, 10 steps): 23 min on 32 vCPUs (AMD EPYC).", "r²SCAN+rVV10 relaxation (16 atoms, 216 k-points, spin-polarised, 6 steps): 89 min on 16 vCPUs (Intel Xeon).", "r²SCAN+rVV10 relaxation, with its SCF unconverged (16 atoms, 96 k-points, spin-polarised): 4.9 min on 16 vCPUs (AMD EPYC).", "r²SCAN+rVV10 relaxation, with its SCF unconverged (16 atoms, 216 k-points, spin-polarised, 2 steps): 2.5 min on one H100 GPU.", "r²SCAN+rVV10 single point with band energies (16 atoms, 216 k-points, bands at 260 k-points, spin-polarised): 34 min on 16 vCPUs (AMD EPYC).", "r²SCAN+rVV10 single point with density of states (16 atoms, 50 k-points, 400-point k-mesh for the density of states, spin-polarised): 11 min on 16 vCPUs (Intel Xeon).", "r²SCAN+rVV10+SOC single point with density of states (16 atoms, 50 k-points, 400-point k-mesh for the density of states): 21 min on 16 vCPUs (AMD EPYC).", "Together these used 57 vCPU-hours and 3.1 min of an H100."]}}